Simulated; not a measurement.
{"formula": "BaCuB2O5", "space_group": "C2", "property": "the electronic and static permittivities, Born charges and optical vibrations at Γ", "method": {"name": "the dielectric response, starting from the crystal as relaxed in r²SCAN+D3", "program": "our DFT code", "run_in": "r²SCAN+D3, with HSE06's ε∞", "as_run": ["Our DFT code calculated the vibrations at Γ and the Born charges in r²SCAN+D3, from the forces and the Berry phases with atoms moved, for the relaxed crystal, in its magnetic order. Perturbation theory here doesn't take that functional with spin, so the electronic permittivity is HSE06's, on the same structure. In our tests HSE06's electronic permittivity was 5% below the measured one in MnO, and 7 to 25% below PBEsol+U's in four oxides."], "by_quantity": ["birefringence: HSE06, on the structure from r²SCAN+D3, of the electrons alone, at long wavelengths; in size", "electronic permittivity: HSE06, on the structure from r²SCAN+D3", "refractive index: HSE06, on the structure from r²SCAN+D3, of the electrons alone, at long wavelengths"], "in_general": "Perturbation theory gives the electronic permittivity and, except in most magnets, the Born charges. Where it can't take the ground state's functional, another stands in. Harmonic vibrations give the ions' part. Against measurements, r²SCAN's electronic permittivity was typically 5% off (HSE06's 2%), at worst 31% high or 66% low, and the top frequency 3%. Across 120 crystals, r²SCAN's static permittivity was typically 4% off below 20, and 21% above. Our DFT code gives the electrons' response and force constants. A repeat uses VASP. Our own scripts take slopes where runs give only forces or Berry phases, impose symmetry and sum rules, find the modes, and apply Gonze and Lee's formulas."}, "notes": ["Our DFT code calculated the vibrations at Γ and the Born charges in r²SCAN+D3, from the forces and the Berry phases with atoms moved, for the relaxed crystal, in its magnetic order. Perturbation theory here doesn't take that functional with spin, so the electronic permittivity is HSE06's, on the same structure. In our tests HSE06's electronic permittivity was 5% below the measured one in MnO, and 7 to 25% below PBEsol+U's in four oxides."], "values": {"electronic_permittivity": "2.96 (in HSE06, on the structure from r²SCAN+D3)", "static_permittivity": 7.3, "refractive_index": "1.719 (in HSE06, on the structure from r²SCAN+D3)", "birefringence": "0.179 (in HSE06, on the structure from r²SCAN+D3)", "lowest_optical_vibration_at_Γ_in_cm⁻¹": "101 (in r²SCAN+D3)", "highest_vibration_at_Γ_without_the_longitudinal_shift_in_cm⁻¹": "1359 (in r²SCAN+D3)", "highest_vibration_at_Γ_with_the_longitudinal_shift_in_cm⁻¹": 1487}, "structure": {"cell": {"a": 6.471, "b": 9.136, "c": 3.963, "beta": 96.18}, "sites": [["Ba", "2a", 0, 0, 0], ["Cu", "2b", 0, 0.5901, 0.5], ["B", "4c", 0.1792, 0.3044, 0.4035], ["O", "2b", 0, 0.234, 0.5], ["O", "4c", 0.1867, 0.7247, 0.7596], ["O", "4c", 0.2148, 0.4486, 0.4698]], "relaxed_in": "r²SCAN+D3", "starting_structure": "a measured one from the Crystallography Open Database"}, "notes_on_the_results": {"notes": ["Electronic permittivity ε∞, with the ions held: 3.21 along b, and from 2.60 to 3.06 in the plane of a and c, with a mean of 2.96. Well below the gap and above the vibrations, the mean gives a refractive index of 1.719, and the birefringence is 0.179.", "Born charges in e, as means over directions: Ba +2.69, Cu +1.84 (principal values +0.88, +2.31 and +2.34), B +2.13 (principal values +0.49, +2.65 and +3.27), O1 −1.71 (principal values −2.77, −1.60 and −0.76), O2 −1.82 (principal values −2.82, −1.42 and −1.20), O3 −1.73 (principal values −2.51, −1.56 and −1.11).", "Static permittivity, with the ions free and the cell held: 8.67 along b, and from 6.08 to 7.27 in the plane of a and c, with a mean of 7.34. Of the 4.39 that the ions add to the mean, 1.00 comes from the vibration at 101 cm⁻¹ (kinetic energy 53% Ba, 25% Cu and 18% O), 0.59 from that at 135 cm⁻¹ (39% Ba, 29% O and 25% Cu) and 0.40 from that at 201 cm⁻¹ (84% O and 11% Cu). The polar vibrations' mean frequency, weighted by what each adds and taken over inverse squares, is 147 cm⁻¹.", "Optical vibrations at Γ, without the longitudinal shift, run from 101 to 1359 cm⁻¹, and number 24. The lowest one's kinetic energy is 53% Ba, 25% Cu and 18% O, and the highest one's 75% B and 25% O. With the field that a long polar wave brings, the highest frequency in any direction is 1487 cm⁻¹.", "For comparison, the crystal was relaxed again and calculated wholly in PBEsol, with a U of 7 eV on Cu, without dispersion forces. Its volume there is 0.4% larger. That gives a mean electronic permittivity of 3.47 and a static one of 8.57, with the lowest vibration at 90 cm⁻¹."]}, "run_times": {"this_calculation": ["Our DFT code, r²SCAN+D3 finite-difference Γ-point phonons with their ground state (9 atoms, 120 k-points, spin-polarised): 3.5 min on 16 vCPUs (AMD EPYC).", "Our DFT code, r²SCAN+D3 single point with Berry-phase polarisation, 28 runs (9 atoms, 288 k-points, spin-polarised): 18 s to 1.7 min each on 16 vCPUs, summing to 20 min.", "Our DFT code, HSE06 single point (9 atoms, 45 k-points, spin-polarised): 2.6 min on 16 vCPUs (Intel Xeon).", "Our DFT code, HSE06 DFPT permittivity and Born charges with their ground state (9 atoms, 45 k-points, 128-point k-mesh for the field's response in a reduced basis, 224-point k-mesh for the sum of the electric susceptibility, 3×3×3 k-mesh for the exact exchange in that response, spin-polarised): 94 min on 32 vCPUs (AMD EPYC).", "Our DFT code, PBEsol+U single point, 5 runs (9 atoms, spin-polarised): from 8 s (40 k-points, light settings) to 81 s (324 k-points) on 4 vCPUs (Intel Xeon), summing to 2.5 min.", "Our DFT code, PBEsol+U search for the lowest filling of the orbitals, 2 runs (9 atoms, 24 k-points, spin-polarised, light settings): 6 to 9 s each on 4 vCPUs (Intel Xeon).", "Our DFT code, PBEsol+U relaxation (9 atoms, 80 k-points, spin-polarised, 9 steps): 2.3 min on 4 vCPUs (Intel Xeon).", "Our DFT code, PBEsol+U single point with band energies (9 atoms, 324 k-points, bands at 174 k-points, spin-polarised): 13 s on 16 vCPUs (AMD EPYC).", "Our DFT code, PBEsol+U single point with band energies, 2 runs (9 atoms, 324 k-points, spin-polarised): 81 s (bands at 41 k-points) and 83 s (bands at 15 k-points) on 4 vCPUs (Intel Xeon).", "Our DFT code, PBEsol+U DFPT Γ-point phonons, permittivity and Born charges with their ground state (9 atoms, 120 k-points, 480-point k-mesh for the field's response in a reduced basis, 800-point k-mesh for the sum of the electric susceptibility, spin-polarised): 3.1 min on 16 vCPUs (AMD EPYC).", "Together these used 59 vCPU-hours."]}}